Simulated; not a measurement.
{"formula": "Zr4RhAl", "space_group": "I422", "property": "relaxed structure and formation energy", "method": {"name": "r²SCAN", "program": "dft", "known_error": "On alloys and other crystals with few anions or none in our tests, it missed measured formation enthalpies by 0.05 eV per atom and volumes by 1.5% on average. Its competing phases and elements may have used any of our builds. Put on one zero, their energies agreed within 0.13 meV per atom in nine of ten, but about one magnetic run in fifty ended in another state."}, "notes": ["A learned potential took the relaxation's first steps, and DFT finished it. No distortion of lower symmetry was looked for, except any that an order of spins or orbitals brings, so the crystal may be unstable against one.", "The hull is built from a list of measured and predicted phases of these elements, in the same method. Most of those were relaxed by a learned potential and then loosely by DFT, which in a few left the potential's cell as it was.", "In our tests the cohesive energies of 22 transition metals missed by 0.4 eV per atom on average, and a compound carries its elements' errors in proportion.", "The states at the Fermi level are averaged over about 0.1 eV.", "The formation energy is relative to ω-Zr (lower in r²SCAN than its usual form), fcc Rh and fcc Al.", "Our list of phases has no other structure of this formula, so none was compared."], "values": {"formation_energy_eV_per_atom": -0.462, "energy_above_hull_meV_per_atom": 36, "cohesive_energy_eV_per_atom": 5.76, "band_gap_eV": 0.0, "states_at_fermi_level_per_eV_per_atom": 0.8, "unenhanced_sommerfeld_coefficient_mJ_per_K2_per_mol_of_atoms": 1.89, "density_g_per_cm3": 6.78, "volume_Å3_per_atom": 20.2, "magnetic_order": "none", "dimensions_of_bonding": 3, "is_polar": false, "nearest_neighbours_Å": {"Rh–Al": 2.66, "Zr–Rh": 2.87}, "neighbours": {"Zr": "2 Rh at 2.87 Å, 2 Al at 2.87 Å and 11 Zr at 3.02 to 3.59 Å", "Rh": "2 Al at 2.66 Å and 8 Zr at 2.87 Å", "Al": "2 Rh at 2.66 Å and 8 Zr at 2.87 Å"}, "lowest_mixture_of_other_formulas": [{"formula": "Zr2Rh", "space_group": "I4/mmm", "share_of_atoms": 0.5, "formation_energy_eV_per_atom": -0.591, "structure_is_by_analogy": true}, {"formula": "Zr3Al", "space_group": "Pm-3m", "share_of_atoms": 0.267, "formation_energy_eV_per_atom": -0.309, "structure_is_from": "the Materials Project"}, {"formula": "Zr4Al3", "space_group": "P6/mmm", "share_of_atoms": 0.233, "formation_energy_eV_per_atom": -0.512, "structure_is_from": "the Materials Project"}], "energy_above_that_mixture_meV_per_atom": 36}, "structure": {"cell": {"a": 6.747, "c": 5.325}, "sites": [["Zr", "8j", 0.3417, 0.8417, 0.25], ["Rh", "2a", 0, 0, 0], ["Al", "2b", 0, 0, 0.5]], "relaxed_in": "r²SCAN", "before_relaxation": {"source": "a calculated one from the Alexandria database", "space_group": "I422", "cell": {"a": 6.791, "c": 5.296}, "sites": [["Zr", "8j", 0.3425, 0.8425, 0.25], ["Rh", "2a", 0, 0, 0], ["Al", "2b", 0, 0, 0.5]]}}, "notes_on_the_results": {"notes": ["The Zr₂Rh in the mixture lies 7 meV per atom below a measured form, which is in space group I4/mcm (COD 1524522).", "No lower state came from starting with parallel or opposed spins."]}, "run_times": {"relaxation_and_ground_state": ["The learned potential PET-MAD, first guess at the structure, which DFT may not use (6 atoms): 12 s on 4 vCPUs (AMD EPYC).", "r²SCAN single point, 16 runs: from 4 s (6 atoms, 256 k-points, light settings) to 26 s (12 atoms, 128 k-points, spin-polarised, light settings) on 4 vCPUs (AMD EPYC), summing to 3.8 min.", "r²SCAN relaxation (6 atoms, 7×7×7 k-mesh, 5 steps): 17 s on 4 vCPUs (AMD EPYC).", "r²SCAN relaxation (6 atoms, 720 k-points, 5 steps): 13 s on 16 vCPUs (AMD EPYC).", "r²SCAN single point with band energies (6 atoms, 360 k-points, bands at 216 k-points): 22 s on 4 vCPUs (AMD EPYC).", "Together these used 22 vCPU-minutes."]}}